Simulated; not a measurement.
{"formula": "Ni(O2)Cl", "space_group": "P-1", "property": "magnetocrystalline anisotropy and orbital moments", "method": {"name": "r²SCAN with spin–orbit coupling, by second variation with a local stand-in for r²SCAN's exchange–correlation kernel in the spins' response", "program": "dft", "known_error": "On 20 ferromagnetic metals in our tests, given their measured structures and orders, it had the measured easy direction for 15 and the anisotropy constant within a factor of two for 10, but another order can reverse its sign."}, "notes": ["These values belong to the calculated collinear order, which may well not be the real one, and another order would have others.", "The finest k-mesh has 2,880 points, with 73 empty bands and a smearing of 0.1 eV.", "An element's sites are numbered as they come in the structure.", "The remaining notes are on the crystal's structure and ground state.", "r²SCAN+U+rVV10 can choose the wrong magnetic order, or give one to a crystal that really has none."], "caution": "The crystal's structure or ground state is in some doubt; see the notes after the results.", "values": {"anisotropy_constant_MJ_per_m3": null}, "structure": {"cell": {"a": 3.662, "b": 6.003, "c": 5.896, "alpha": 116.78, "beta": 98.38, "gamma": 91.62}, "sites": [["Ni", "2i", 0.22, 0.0029, 0.2531], ["Cl", "2i", 0.2119, 0.7585, 0.4772], ["O", "2i", 0.2117, 0.1813, 0.0363], ["O", "2i", 0.4771, 0.745, 1.0072]], "relaxed_in": "r²SCAN+U+rVV10 (U = 2.4 eV on Ni)", "starting_structure": "a calculated one from the Alexandria database"}, "ground_state": {"method": "r²SCAN+U+rVV10", "program": "dft", "energy_above_hull_meV_per_atom": 159, "magnetic_order": "ferromagnetic", "kind_of_order_is_decided_in_this_method": false}, "notes_on_the_results": {"notes": ["None of the figures below is given as a value, since it is an oxide or a halide that comes out as a metal, which is often false and then spoils the anisotropy.", "Spin–orbit coupling is added to the collinear state by second variation. In r²SCAN the spin moments within atomic spheres are Ni 1.31, Cl 0.11, O1 −0.13, O2 −0.19 μB. This calculation leaves out the U, so its moments and gap differ from the ground state's. The net spin moment gives μ₀M = 0.20 T.", "The easiest direction comes out as [1 0.27 0.59]. Spins along [0.19 1 −0.15] cost 0.0205 meV per magnetic atom more, and along [1 −0.56 −0.88], the hardest, 0.0393. The barrier between the first two is K = 0.058 MJ/m³, to within about 0.005 from the k-points and their smearing.", "Orbital moments within atomic spheres, in second variation, with the spins along [1 0.27 0.59] and then along [0.19 1 −0.15], and positive where parallel to the atom's spin: Ni 0.064 and 0.063 μB.", "The remaining notes are on the crystal's structure and ground state.", "The magnetic order is undecided, since the lowest states are too close to rank with confidence.", "The crystal's O₂ or O₃ groups have unpaired electrons, which r²SCAN+U+rVV10 spreads into a band. The superoxides of K, Rb and Cs are really insulators (Kováčik et al., 2012, arXiv:1206.1423), and this crystal may well be one too."]}, "run_times": {"this_property": ["r²SCAN single point with force-theorem magnetic anisotropy, 2 runs (8 atoms, 360 k-points, spin-polarised): 72 s and 4.3 min (2,880-point k-mesh for the non-self-consistent bands) on 16 vCPUs (Intel Xeon).", "pymatgen, Ewald sums of magnetic dipoles: 1 s on 4 vCPUs (AMD EPYC).", "Together these used 88 vCPU-minutes."]}}